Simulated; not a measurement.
{"formula": "TiVGeC", "space_group": "P6_3mc", "property": "magnetic ground state among collinear orders", "method": {"name": "r²SCAN", "program": "dft", "known_error": "On metals of V to Ni other than oxides and halides in our tests, it told rightly whether a magnet has a net moment or is an antiferromagnet in 82 of 96, made strong magnets' net moments 14% too large on average, and gave moments to 13 of 22 that have no magnetic order. Its competing phases and elements may have used any of our builds. Put on one zero, their energies agreed within 0.13 meV per atom in nine of ten, but about one magnetic run in fifty ended in another state."}, "notes": ["The moments are spins alone, and a site's is that within a sphere whose radius is about 0.4 of its atom's shortest bond.", "Moments that are too large can reverse the polarisation's sign, as they do in iron.", "In our tests r²SCAN made most magnetic metals' net moments too large, a few by over half. A weak moment can be several times too large, and even a large one may not be real."], "caution": "Some of these results are doubtful; see the notes after them.", "values": {"magnetic_order": "ferromagnetic", "kind_of_order_is_decided_in_this_method": false, "net_moment_μB_per_formula_unit": 0.47, "magnetisation_T": 0.11, "site_moments_μB": {"V": 0.39, "C": -0.03}, "spin_polarisation_at_fermi_level_percent": -1, "list_of_orders": [{"order": "parallel spins", "energy_meV_per_magnetic_atom": 0}, {"order": "spins opposed in none of the V–V pairs at 3.03 Å and half at 6.52 Å", "energy_meV_per_magnetic_atom": 1.4}, {"order": "spins opposed in none of the V–V pairs at 3.03 Å and all at 6.52 Å", "energy_meV_per_magnetic_atom": 3.4}, {"order": "spins opposed in 1/3 of the V–V pairs at 3.03 Å and 5/6 at 6.52 Å (0.3 μB on only half of the V)", "energy_meV_per_magnetic_atom": 21}]}, "structure": {"cell": {"a": 3.031, "c": 12.557}, "sites": [["Ti", "2b", "1/3", "2/3", 0], ["V", "2b", "1/3", "2/3", 0.3216], ["Ge", "2b", "1/3", "2/3", 0.6657], ["C", "2a", 0, 0, 0.4064]], "relaxed_in": "r²SCAN", "starting_structure": "a calculated one from the Open Quantum Materials Database"}, "ground_state": {"method": "r²SCAN", "program": "dft", "energy_above_hull_meV_per_atom": 11}, "notes_on_the_results": {"notes": ["By their coarse meshes of k-points, the list's energies can be several meV off.", "The polarisation is averaged over about 0.1 eV, and is negative since it favours the minority spin.", "The magnetic order is undecided, since the lowest states are too close to rank with confidence. One of them has opposed spins and no net moment, and the values are for another. DFT often gives a metal weak moments that the real one lacks, so this one's may not be real.", "This is the lowest state found from nine collinear starts. The list's distances and energies, per V, are from rougher runs with fewer k-points, on the structure relaxed from parallel spins. With the two compared states relaxed and with the full k-points, the best other state lies 2.4 meV per V higher. The list leaves out further states, from +22 up."]}}